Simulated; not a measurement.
{"formula": "BaCu2As2", "space_group": "I4/mmm", "property": "plasma frequency and Fermi velocity", "method": {"name": "r²SCAN", "program": "The DFT code and BoltzTraP2 26.3.1", "known_error": "In our tests on 28 metals, its plasma frequencies missed the measured ones by 13% in the median and were mostly too high, most of all in the magnets Fe and FeSn, at 1.7 and 2.6 times the measured."}, "notes": ["BoltzTraP2 interpolated the bands from 180 irreducible k-points. The sums over the Fermi surface are at 300 K, without spin–orbit coupling. The plasma frequency is Drude's, unscreened. All electrons are taken to have one mean free path λ, which isn't calculated. Correlations that make electrons heavier are left out."], "caution": "The crystal's structure or ground state is in some doubt; see the notes after the results.", "structure": {"cell": {"a": 4.186, "c": 11.878}, "sites": [["Ba", "2a", 0, 0, 0], ["Cu", "4d", 0, 0.5, 0.25], ["As", "4e", 0, 0, 0.3571]], "relaxed_in": "r²SCAN", "starting_structure": "a calculated one from the Materials Project"}, "values": {"plasma_frequency_eV": 4.23, "rms_fermi_velocity_1e5_m_per_s": 5.35, "resistivity_times_mean_free_path_1e-16_ohm_m2": 15.4, "lowest_plasma_frequency_eV": 3.24, "highest_plasma_frequency_eV": 4.65, "resistivity_times_mean_free_path_along_best_axis_1e-16_ohm_m2": 13.0, "resistivity_times_mean_free_path_along_worst_axis_1e-16_ohm_m2": 25.1}, "ground_state": {"method": "r²SCAN", "program": "dft", "energy_above_hull_meV_per_atom": 8, "magnetic_order": "none"}, "notes_on_the_results": {"notes": ["The plasma frequency is 4.65 eV in the ab plane and 3.24 along c, with a root mean square of 4.23.", "The resistivity times λ is 13.0 × 10⁻¹⁶ Ω m² in the ab plane and 25.1 along c, with a harmonic mean of 15.4.", "The remaining notes are on the crystal's structure and ground state.", "Learned potentials relaxed some other structures of this formula and put them higher, and DFT didn't calculate them, so one may still be lower."]}, "run_times": {"this_property": ["r²SCAN single point with band energies, 3 runs (5 atoms, 512 k-points): from 9 s (bands at 87 k-points) to 16 s (bands at 320 k-points) on 4 vCPUs (AMD EPYC), summing to 37 s.", "BoltzTraP2, band interpolation and Boltzmann transport, 2 runs (5 atoms, 3 bands): 5 s (87 irreducible k-points) and 5 s (180 irreducible k-points) on 4 vCPUs (AMD EPYC).", "Together these used 3.1 vCPU-minutes."]}}